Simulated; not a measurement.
{"material": "amorphous Si₅₉Al₃₂Ti₉ oxide", "family": "silicate glasses and oxynitrides", "design": {"base": "Si", "second": "Al", "second_percent": 32, "third": "Ti", "third_percent": 9, "fourth": null, "fourth_percent": 0, "nitrogen": 0}, "nominal_atomic_percent": {"Al": 11.27, "O": 64.79, "Si": 20.77, "Ti": 3.17}, "method": "One cell of this glass, which learned potentials quenched from the melt and DFT then relaxed. One cell's values scatter about the glass's. Springs kept the hot anions from pairing. So fast a quench leaves more disorder than a real glass has, and the composition may really crystallise or unmix. VASP then calculated the cells in r²SCAN+rVV10 at one k-point, without spin. A cell counts as relaxed if no force is over 0.15 eV/Å. A learned potential proposes how the ions follow a strain or a field, and directions in which it slides are pinned. That can leave one cell's modulus a fifth too high. The moduli are Voigt's averages, an upper bound. Neighbours are counted within 1.32 times the cation's usual distance to its three nearest anions, and their means are over the cations. The mean bond length averages each kind of bond's median. The formation energy is from the elements' crystals and molecules, whose runs had their own cutoff and k-meshes, with no correction. The electrons' responses are plain r²SCAN's. The spectrum is of independent electrons on a finer mesh, with the empty bands raised by HSE06's shift. Tauc's line is fitted where α is 30,000 to 100,000 per cm, and no gap is given where it ends well below the cells' lowest transitions. The index is at 633 nm, from ε∞ in a finite field, with that spectrum's dispersion.", "check_against_measurements": {"summary": "Against measurements on dense films and bulk glasses of oxides and oxynitrides, this method's mean error, and its root-mean-square error in a change, were: density 1% low and 5% (45 cases); Young's modulus 18% low and 21% (29 cases); index 1% high and 3% (34 cases); dielectric constant κ 3% low and 37% (76 cases); Tauc gap 13% low and 23% (31 cases, and 1 with no value). Over amorphous materials of all sorts, they were 1% high and 2% for 50 bond lengths, and 1% high and 13% for 53 coordination numbers. No formation energy or thermal conductivity was compared.", "properties": {"density": {"bar": "met", "least_change_taken_as_resolved": "12%"}, "Young's modulus": {"bar": "missed, with an error in a change of 21% (23% among films), against a bar of 11% and 64% for predicting no change", "least_change_taken_as_resolved": "26%"}, "refractive index": {"bar": "missed, with an error in a change of 4.1% among films, against a bar of 3.5% and 19% for predicting no change", "least_change_taken_as_resolved": "7%"}, "dielectric constant κ": {"bar": "missed, with an error in a change of 37% (45% among films), against a bar of 15% and 90% for predicting no change", "least_change_taken_as_resolved": "45%"}, "Tauc gap": {"bar": "missed, with an error in a change of 23%, against a bar of 9% and 39% for predicting no change", "least_change_taken_as_resolved": "26%"}, "mean bond length": {"bar": "missed, with an error in a change of 2.7% among films, against a bar of 2% and 22% for predicting no change", "least_change_taken_as_resolved": "4%"}, "mean coordination number": {"bar": "missed, with an error in a change of 13% (15% among films), against a bar of 10% and 69% for predicting no change", "least_change_taken_as_resolved": "17%"}}}, "atoms_in_the_cell": {"Al": 12, "O": 66, "Si": 21, "Ti": 3}, "density_g_per_cm3": 2.42, "youngs_modulus_gpa": 80.591, "mean_coordination": 4.056, "mean_bond_length_angstrom": 1.691, "formation_energy_ev_per_atom": -3.032, "static_dielectric_constant": 4.756, "refractive_index": 1.545, "tauc_gap_ev": 5.459, "bulk_modulus_gpa": 59.798, "shear_modulus_gpa": 31.595, "electronic_dielectric_constant": 2.35, "hse06_gap_between_levels_at_gamma_ev": 4.996, "failures": [], "structure_from_the_learned_potential": {"cubic_cell_side_angstrom": 11.334, "positions_angstrom": {"Al": [[6.201, 11.15, 10.964], [2.866, 0.804, 10.497], [6.114, 1.153, 4.411], [7.764, 1.224, 6.962], [9.076, 10.169, 5.008], [7.083, 6.868, 1.116], [9.474, 0.062, 9.856], [6.684, 3.487, 8.589], [0.021, 10.345, 3.573], [7.817, 5.128, 2.93], [0.643, 1.926, 8.482], [9.64, 3.082, 9.252]], "O": [[2.939, 2.176, 0.191], [2.753, 4.984, 4.222], [4.868, 4.29, 5.527], [4.778, 0.577, 10.013], [1.772, 8.236, 5.186], [5.649, 10.664, 1.153], [1.007, 9.889, 2.287], [8.624, 7.099, 7.024], [8.133, 2.443, 8.227], [9.61, 10.874, 3.39], [6.544, 9.791, 9.961], [6.588, 0.239, 8.036], [4.886, 6.364, 3.711], [10.701, 9.208, 4.866], [7.175, 4.38, 4.328], [0.54, 0.311, 4.594], [2.88, 0.343, 2.442], [0.804, 8.818, 9.43], [6.703, 2.536, 0.788], [9.849, 7.778, 9.78], [2.136, 4.012, 1.881], [11.051, 7.915, 0.486], [3.516, 9.18, 1.727], [2.495, 8.058, 7.745], [6.42, 4.256, 10.111], [6.816, 8.961, 7.51], [7.478, 6.893, 2.894], [6.814, 5.045, 1.375], [8.708, 0.16, 6.02], [11.111, 6.609, 4.559], [5.741, 11.13, 5.409], [4.488, 4.204, 0.604], [6.334, 7.079, 5.751], [5.805, 7.973, 0.936], [1.035, 6.147, 8.883], [2.058, 1.218, 9.051], [9.525, 5.019, 3.062], [10.868, 5.423, 10.909], [6.992, 4.505, 7.055], [9.876, 2.05, 4.17], [8.986, 3.068, 10.857], [3.643, 6.559, 6.038], [10.376, 1.396, 9.152], [7.913, 0.632, 10.854], [7.949, 8.85, 5.085], [5.31, 2.469, 8.216], [10.432, 10.359, 10.817], [7.461, 0.986, 3.413], [0.187, 3.576, 9.185], [0.014, 7.701, 7.031], [8.778, 10.444, 8.593], [2.117, 2.354, 4.017], [5.608, 9.141, 3.279], [3.156, 0.143, 5.05], [4.09, 0.077, 7.465], [4.687, 1.84, 3.715], [9.266, 4.746, 8.622], [8.611, 6.629, 0.433], [2.302, 10.781, 0.057], [4.1, 9.177, 5.985], [0.37, 2.138, 6.735], [9.178, 1.603, 1.648], [9.838, 4.678, 5.733], [2.114, 4.601, 10.705], [0.392, 4.034, 4.038], [6.714, 2.254, 5.781]], "Si": [[6.414, 3.876, 5.618], [7.464, 8.022, 6.396], [1.921, 3.897, 3.441], [0.206, 7.894, 5.437], [8.218, 2.018, 0.415], [7.238, 10.066, 8.572], [1.039, 7.666, 8.326], [5.134, 9.242, 1.702], [6.063, 3.986, 0.324], [4.097, 5.561, 4.872], [5.069, 0.909, 8.42], [10.904, 8.883, 10.484], [2.932, 3.718, 0.468], [0.738, 4.942, 9.927], [10.498, 5.124, 4.31], [3.018, 8.022, 6.231], [4.289, 10.783, 5.971], [9.015, 1.103, 3.18], [2.391, 10.358, 1.593], [3.258, 1.124, 3.768], [10.033, 6.804, 11.11]], "Ti": [[8.791, 5.31, 7.076], [0.215, 1.97, 4.988], [6.187, 7.614, 3.99]]}}, "structure_relaxed_by_dft": {"cubic_cell_side_angstrom": 11.318, "positions_angstrom": {"Al": [[6.183, 11.137, 10.952], [2.87, 0.794, 10.469], [6.107, 1.158, 4.408], [7.752, 1.221, 6.956], [9.066, 10.157, 5.009], [7.065, 6.86, 1.125], [9.457, 0.057, 9.841], [6.678, 3.489, 8.576], [0.011, 10.33, 3.56], [7.812, 5.121, 2.925], [0.638, 1.919, 8.463], [9.627, 3.077, 9.229]], "O": [[2.937, 2.166, 0.174], [2.756, 4.966, 4.211], [4.87, 4.279, 5.517], [4.769, 0.575, 9.999], [1.773, 8.227, 5.177], [5.634, 10.661, 1.161], [0.986, 9.878, 2.264], [8.631, 7.103, 7.014], [8.124, 2.44, 8.215], [9.585, 10.859, 3.388], [6.528, 9.775, 9.957], [6.584, 0.241, 8.033], [4.899, 6.35, 3.695], [10.681, 9.201, 4.862], [7.182, 4.369, 4.322], [0.542, 0.313, 4.57], [2.859, 0.349, 2.435], [0.812, 8.809, 9.434], [6.692, 2.529, 0.788], [9.836, 7.771, 9.763], [2.121, 3.982, 1.874], [11.026, 7.897, 0.497], [3.503, 9.17, 1.749], [2.498, 8.052, 7.734], [6.418, 4.253, 10.102], [6.791, 8.948, 7.499], [7.483, 6.887, 2.895], [6.797, 5.038, 1.384], [8.709, 0.166, 6.021], [11.09, 6.6, 4.565], [5.746, 11.118, 5.402], [4.476, 4.196, 0.608], [6.338, 7.047, 5.744], [5.786, 7.965, 0.959], [1.03, 6.137, 8.862], [2.064, 1.216, 9.022], [9.521, 5.022, 3.044], [10.846, 5.412, 10.89], [6.987, 4.503, 7.052], [9.863, 2.063, 4.153], [8.98, 3.061, 10.836], [3.646, 6.547, 6.023], [10.36, 1.387, 9.13], [7.896, 0.628, 10.828], [7.932, 8.843, 5.079], [5.307, 2.468, 8.2], [10.407, 10.346, 10.819], [7.445, 1.008, 3.399], [0.18, 3.567, 9.163], [0.012, 7.712, 7.03], [8.768, 10.41, 8.586], [2.111, 2.346, 4.019], [5.6, 9.147, 3.297], [3.152, 0.136, 5.043], [4.093, 0.061, 7.456], [4.68, 1.837, 3.708], [9.243, 4.745, 8.624], [8.58, 6.623, 0.418], [2.312, 10.754, 0.045], [4.11, 9.157, 5.966], [0.349, 2.142, 6.722], [9.174, 1.588, 1.632], [9.809, 4.663, 5.727], [2.108, 4.591, 10.686], [0.391, 4.028, 4.04], [6.713, 2.248, 5.778]], "Si": [[6.418, 3.871, 5.614], [7.452, 8.01, 6.392], [1.913, 3.885, 3.437], [0.205, 7.892, 5.434], [8.207, 2.012, 0.407], [7.224, 10.046, 8.566], [1.042, 7.663, 8.32], [5.119, 9.239, 1.719], [6.052, 3.982, 0.33], [4.099, 5.548, 4.855], [5.062, 0.908, 8.405], [10.889, 8.872, 10.482], [2.922, 3.706, 0.464], [0.733, 4.933, 9.907], [10.48, 5.114, 4.308], [3.022, 8.009, 6.22], [4.293, 10.761, 5.957], [9.002, 1.106, 3.171], [2.378, 10.344, 1.587], [3.248, 1.121, 3.762], [10.009, 6.791, 11.092]], "Ti": [[8.779, 5.313, 7.076], [0.213, 1.972, 4.972], [6.187, 7.61, 3.987]]}}, "run_times": ["melt and quench on the learned potential PET-MAD-S 1.6, 3 runs (102 atoms): 4,307 to 4,363 s each on 4 vCPUs (AMD EPYC).", "r²SCAN+rVV10 relaxation in VASP, 6 runs (97 to 102 atoms): 253 to 1,231 s each on 16 vCPUs (AMD EPYC, Intel Xeon).", "r²SCAN response to a field in VASP, 4 runs (100 to 102 atoms): 703 to 1,013 s each on 16 vCPUs (Intel Xeon).", "r²SCAN response to a field in VASP (again, by damped steps, as the Born charges had missed their sum rule), 3 runs (102 atoms): 1,058 to 3,165 s each on 16 vCPUs (AMD EPYC, Intel Xeon).", "r²SCAN+rVV10 force constants in VASP, 4 runs (100 to 102 atoms): 475 to 789 s each on 16 vCPUs (Intel Xeon).", "r²SCAN+rVV10 elastic constants in VASP, 6 runs (97 to 102 atoms): 784 to 1,452 s each on 16 vCPUs (AMD EPYC, Intel Xeon).", "HSE06 levels in VASP, 4 runs (100 to 102 atoms): 109 to 209 s each on 16 vCPUs (AMD EPYC, Intel Xeon).", "r²SCAN optical spectrum in VASP, 4 runs (100 to 102 atoms): 486 to 738 s each on 16 vCPUs (AMD EPYC, Intel Xeon).", "melt and quench on the learned potential PET-MAD-S 1.6 (with VASP's single points, to correct its pressure), 3 runs (97 to 102 atoms): 5,344 to 5,650 s each on 4 vCPUs (AMD EPYC)."]}